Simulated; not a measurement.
{"formula": "Ba3Ta2O7", "space_group": "Cmmm", "property": "one free layer's structure and bands, and the energy to peel it off the crystal", "method": {"name": "r²SCAN+rVV10", "program": "dft", "known_error": "In our tests its exfoliation energies lay within the wide scatter of measurements for three crystals and 35% under the one measurement for a fourth, and of gapless layers only graphene has been compared, whose work function it put 0.3 eV too low."}, "notes": ["The layer's values leave out spin–orbit coupling.", "The layer was relaxed with about 14 Å of vacuum between its images, keeping its symmetry, and wasn't tested for distortions or unstable vibrations. Its cell is converged to about 0.3% by its stress, with any steps made between relaxations in fixed cells.", "The space group and the ground state are the bulk crystal's, as are the sizes of the errors in the later notes, though their warnings about the method hold for the layer too."], "caution": "Some of these results are doubtful; see the notes after them.", "structure": {"free_layer": {"layer_group_in_its_standard_setting": "p4/mmm", "cell": {"a": 4.033, "b": 4.033, "gamma": 90.0}, "columns": ["element", "x", "y", "height_Å"], "atoms": [["Ba", 0.0, 0.0, -4.148], ["Ba", 0.0, 0.0, 0.0], ["Ba", 0.0, 0.0, 4.148], ["Ta", 0.5, 0.5, -2.081], ["Ta", 0.5, 0.5, 2.081], ["O", 0.5, 0.5, -4.061], ["O", 0.0, 0.5, -2.066], ["O", 0.5, 0.0, -2.066], ["O", 0.5, 0.5, 0.0], ["O", 0.0, 0.5, 2.066], ["O", 0.5, 0.0, 2.066], ["O", 0.5, 0.5, 4.061]], "relaxed_in": "r²SCAN+rVV10"}, "bulk_crystal": {"cell": {"a": 4.023, "b": 27.117, "c": 4.025}, "sites": [["Ba", "2a", 0, 0, 0], ["Ba", "4i", 0, 0.158, 0], ["Ta", "4j", 0, 0.4227, 0.5], ["O", "2c", 0.5, 0, 0.5], ["O", "4i", 0, 0.4243, 0], ["O", "4j", 0, 0.0756, 0.5], ["O", "4j", 0, 0.3515, 0.5]], "relaxed_in": "r²SCAN+rVV10", "starting_structure": "a calculated one from the Alexandria database"}}, "values": {"exfoliation_energy_meV_per_Å2": 30.5, "exfoliation_energy_meV_per_atom": 41, "exfoliation_energy_from_a_better_stacking_meV_per_Å2": 31.3, "layer_band_gap_eV": 0.0, "layer_states_at_fermi_level_per_eV_per_atom": 0.4, "layer_work_function_eV": 2.66, "layer_magnetic_order": "none", "layer_thickness_between_outermost_nuclei_Å": 8.3, "layer_strain_when_freed_percent": {"least": 0.2, "greatest": 0.3}, "layer_spacing_in_the_crystal_Å": 13.56, "shortest_contact_between_layers_Å": 5.38}, "ground_state": {"method": "r²SCAN+rVV10", "program": "dft", "energy_above_hull_meV_per_atom": 78, "magnetic_order": "none"}, "notes_on_the_results": {"notes": ["Those differ slightly, which adds to the error of any difference between the runs, and can by itself fail a check.", "By an estimate from runs of rigid layers, the crystal would gain 0.8 meV/Å² by sliding its layers to another stacking.", "The shortest contact between the crystal's layers is Ba–Ba, which may be partly a chemical bond, unlike those in the van der Waals crystals of our tests.", "The remaining notes are on the crystal's structure and ground state.", "Another structure of this formula, one from Alexandria in space group I4/mmm, lies 58 meV per atom below the crystal."]}, "run_times": {"this_property": ["r²SCAN+rVV10 single point, 11 runs (12 atoms, 980 k-points): 24 to 44 s each on 16 vCPUs (AMD EPYC), summing to 5.8 min.", "r²SCAN+rVV10 single point, 3 runs (12 atoms, 196 k-points, cell with vacuum): from 17 s to 6.5 min (spin-polarised) on 16 vCPUs (AMD EPYC), summing to 13 min.", "r²SCAN+rVV10 single point (12 atoms, 196 k-points, cell with vacuum): 34 s on 4 vCPUs (AMD EPYC).", "r²SCAN+rVV10 relaxation in a fixed cell, 3 runs (12 atoms, 196 k-points, spin-polarised, cell with vacuum): from 2.2 min (6 steps) to 3.3 min (3 steps) on 16 vCPUs (AMD EPYC), summing to 8.1 min.", "r²SCAN+rVV10 single point with band energies (12 atoms, 196 k-points, bands at 70 k-points, cell with vacuum): 22 s on 16 vCPUs (AMD EPYC).", "Together these used 7.3 vCPU-hours."]}}